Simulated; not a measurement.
{"formula": "Ca3Al2As4", "space_group": "C2/c", "property": "point defect", "of": {"defect": "O on As's site", "site": ["As", "8f", 0.1544, 0.088, 0.9381]}, "method": {"name": "HSE06 supercell at one k-point, with the atoms held where r²SCAN left them after a search in PBEsol, and corrected for its size", "program": "VASP 6.6.1, with our DFT code for the band gap and the permittivities, and pydefect 0.10.1 for the correction", "known_error": "Twenty donors' levels were 0.13 eV from measured ones on average, but the eight deeper than 0.1 eV were 0.3 off and the worst 1.2."}, "notes": ["Charges from +1 to −1 were calculated, in a supercell of 54 atoms whose images lie 10.1 Å apart. There, at one mean-value k-point, away from Γ, VASP relaxed eleven defect structures with PBEsol, and then, with r²SCAN, the best at each charge that the defect held. A relaxation stops, often at its first step in the second functional, once it is predicted to gain under 4 meV more in the first or 8 meV in the second, and that gain is counted. One that runs out of steps may have up to 50 meV left. The size correction (after Kumagai and Oba) uses a static permittivity of 14 to 24 by axis. Of two sites it is on the one that is lowest at a charge of +1, by 0.35 eV in PBEsol. Its other charges were started only there, and on another site its levels may differ.", "Only the nearest neighbours are listed, so longer bonds may be left out.", "The remaining notes are on the crystal's structure and ground state.", "The gap in r²SCAN is typically 20 to 30% too narrow, by our tests."], "caution": "Some of these results are doubtful; see the notes after them.", "structure": {"cell": {"a": 12.982, "b": 10.108, "c": 6.636, "beta": 90.79}, "sites": [["Ca", "4e", 0, 0.0988, 0.25], ["Ca", "8f", 0.1214, 0.372, 0.9758], ["Al", "8f", 0.2038, 0.1241, 0.5891], ["As", "8f", 0.1115, 0.3294, 0.4763], ["As", "8f", 0.1544, 0.088, 0.9381]], "relaxed_in": "r²SCAN", "starting_structure": "a calculated one from the Materials Project"}, "values": {"host_band_gap_eV": 1.73, "stable_charges": [1, -1], "transition_levels": [{"charges": "+1/-1", "above_valence_band_eV": 1.25, "below_conduction_band_eV": 0.49}]}, "ground_state": {"method": "r²SCAN", "program": "our DFT code", "energy_above_hull_meV_per_atom": 0, "magnetic_order": "none"}, "notes_on_the_results": {"notes": ["VASP then ran HSE06 on three of the defect's structures and on the perfect cell, with the atoms held. Those are the states that were stable in r²SCAN or might become so, and the hybrid hasn't tested any other charge. The valence-band top is the perfect cell's highest level, moved by r²SCAN's step from its k-point to the true top, and the gap of 1.7 eV is HSE06's by our DFT code.", "As the Fermi level rises through the gap, the defect's charge goes from +1 to −1. (+1/−1) lies 1.25 eV above the valence-band top and 0.49 eV below the conduction-band bottom. It takes more than one electron at once (negative U), and there the charge 0 lies 0.13 eV higher.", "Counting from the valence-band top, the study from r²SCAN's energies, in the same gap, has (+1/−1) at 1.21 eV.", "At a charge of +1, it has 2 Al at 1.81 Å and 1 Ca at 2.66 Å, where As had 2 Al at 2.44 Å and 4 Ca at 2.90 to 3.01 Å (of which 3 Ca are now 3.30 to 3.57 Å away), and lies 0.6 Å off the site. At a charge of −1, it has 2 Al at 1.81 to 1.90 Å and 2 Ca at 2.29 to 2.52 Å, where As had 2 Al at 2.44 Å and 4 Ca at 2.90 to 3.01 Å (of which 2 Ca are now 3.81 to 4.02 Å away), and lies 1.0 Å off the site, and one Al atom has moved 1.1 Å towards the defect's site.", "Another form of this crystal is 4 meV per atom lower, so this one may be unstable to a distortion that this supercell can't hold."]}, "run_times": {"this_property": ["Our DFT code, r²SCAN single point (18 atoms, 24 k-points): 9 s on 4 vCPUs (AMD EPYC).", "Our DFT code, HSE06 single point with band energies (18 atoms, 36 k-points, bands at 1 k-point): 2.3 min on 32 vCPUs (AMD EPYC).", "Our DFT code, r²SCAN single point with band energies (18 atoms, 50 k-points, bands at 4 k-points): 15 s on 4 vCPUs (AMD EPYC).", "Our DFT code, r²SCAN DFPT Γ-point phonons, permittivity and Born charges with their ground state (18 atoms, 54 k-points, further k-points of its own for the field's response): 3.0 min on 16 vCPUs (AMD EPYC).", "pydefect, finite-size charge corrections, 12 runs: 2 to 3 s each on 4 vCPUs, summing to 27 s.", "Its runs, timed or not, include those on the perfect crystal, and the semilocal search for the defect's structures."]}}